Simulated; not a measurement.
{"formula": "YOF", "space_group": "P4/nmm", "property": "Bader charges", "method": {"name": "r²SCAN, with Bader's analysis of the density", "program": "our DFT code", "known_error": "In our tests on over 100 crystals, our DFT code's and VASP's mean charges of an element differed by 0.01 e in the median, and by about 0.3 e at most, in perchlorates, where our DFT code's match a calculation with all the electrons."}, "notes": ["A Bader charge is not an oxidation state: in a salt it's usually smaller, and in an alloy it also counts how the atoms share the space.", "Our own script averages the atoms' charges, and gives any maximum of the density on a bond between two like atoms of a non-metal or metalloid to those atoms.", "The remaining notes are on the crystal's structure and ground state.", "A crystal with this formula and space group has been made, but this one began from another, predicted structure, and needn't have the same arrangement of atoms.", "The gap in r²SCAN is typically 20 to 30% too narrow, by our tests."], "structure": {"origin_choice": 2, "cell": {"a": 3.866, "c": 5.495}, "sites": [["Y", "2c", 0.25, 0.25, 0.1971], ["O", "2a", 0.75, 0.25, 0], ["F", "2c", 0.25, 0.25, 0.5988]], "relaxed_in": "r²SCAN", "starting_structure": "a guess, made by putting other elements into a known structure and scaling its cell"}, "values": {"mean_charges_e": {"Y": 2.26, "O": -1.4, "F": -0.86}, "mean_basin_volumes_Å3": {"Y": 13.0, "O": 12.7, "F": 15.4}}, "ground_state": {"method": "r²SCAN", "program": "our DFT code", "energy_above_hull_meV_per_atom": 114, "magnetic_order": "none"}, "notes_on_the_results": {"notes": ["The remaining notes are on the crystal's structure and ground state.", "The crystal lies 114 meV per atom above another structure of this formula, a measured one (COD 2106385) in space group R-3m."]}, "run_times": {"this_property": ["Our DFT code, r²SCAN single point with Bader charges (6 atoms, 490 k-points): 5 s on 4 vCPUs (AMD EPYC)."]}}